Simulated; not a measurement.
{"formula": "La3Sb2Se", "space_group": "Fddd", "property": "Bader charges", "method": {"name": "r²SCAN+rVV10, with Bader's analysis of the density", "program": "our DFT code", "known_error": "In our tests on over 100 crystals, our DFT code's and VASP's mean charges of an element differed by 0.01 e in the median, and by about 0.3 e at most, in perchlorates, where our DFT code's match a calculation with all the electrons."}, "notes": ["A Bader charge is not an oxidation state: in a salt it's usually smaller, and in an alloy it also counts how the atoms share the space.", "Our own script averages the atoms' charges, and gives any maximum of the density on a bond between two like atoms of a non-metal or metalloid to those atoms.", "Electrons between the atoms, as in an electride, count as an atom's unless the density has a maximum there.", "The values leave out spin–orbit coupling."], "structure": {"origin_choice": 2, "cell": {"a": 9.028, "b": 12.77, "c": 27.104}, "sites": [["La", "16e", 0.3684, 0.125, 0.125], ["La", "32h", 0.1222, 0.3725, 0.2096], ["Sb", "16g", 0.125, 0.125, 0.3757], ["Sb", "16g", 0.125, 0.125, 0.5425], ["Se", "16g", 0.125, 0.125, 0.0416]], "relaxed_in": "r²SCAN+rVV10", "starting_structure": "a calculated one from the Alexandria database"}, "values": {"mean_charges_e": {"La": 1.59, "Sb": -1.66, "Se": -1.44}, "mean_basin_volumes_Å3": {"La": 24.2, "Sb": 43.5, "Se": 35.8}}, "ground_state": {"method": "r²SCAN+rVV10", "program": "our DFT code", "energy_above_hull_meV_per_atom": 0, "magnetic_order": "none"}, "run_times": {"this_property": ["Our DFT code, r²SCAN+rVV10 single point with Bader charges (24 atoms, 135 k-points): 48 s on 16 vCPUs (AMD EPYC)."]}}